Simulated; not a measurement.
{"formula": "Ti2NbMn2", "space_group": "Cmcm", "property": "relaxed structure and formation energy", "method": {"name": "r²SCAN", "program": "dft", "known_error": "On magnetic metals in our tests, it missed measured formation enthalpies by 0.08 eV per atom and volumes by 2% on average. Its competing phases and elements may have used any of our builds. Put on one zero, their energies agreed within 0.13 meV per atom in nine of ten, but about one magnetic run in fifty ended in another state."}, "notes": ["A learned potential took the relaxation's first steps, and DFT finished it. No distortion of lower symmetry was looked for, except any that an order of spins or orbitals brings, so the crystal may be unstable against one.", "The hull is built from a list of measured and predicted phases of these elements, in the same method. Most of those were relaxed by a learned potential and then loosely by DFT, which in a few left the potential's cell as it was.", "In our tests the cohesive energies of 22 transition metals missed by 0.4 eV per atom on average, and a compound carries its elements' errors in proportion.", "The states at the Fermi level are averaged over about 0.1 eV.", "A label such as Ti1 counts that element's sites, in the structure's order.", "The formation energy is relative to ω-Ti (lower in r²SCAN than its usual form), bcc Nb and antiferromagnetic δ-Mn (lower in r²SCAN than its usual form).", "Our list of phases has no other structure of this formula, so none was compared.", "r²SCAN can give a metal moments that are too large, or that the real one lacks, and can choose the wrong order."], "caution": "Some of these results are doubtful; see the notes after them.", "values": {"formation_energy_eV_per_atom": -0.039, "energy_above_hull_meV_per_atom": 60, "cohesive_energy_eV_per_atom": 4.49, "band_gap_eV": 0.0, "states_at_fermi_level_per_eV_per_atom": 0.56, "unenhanced_sommerfeld_coefficient_mJ_per_K2_per_mol_of_atoms": 1.32, "density_g_per_cm3": 6.95, "volume_Å3_per_atom": 14.26, "magnetic_order": "ferromagnetic", "kind_of_order_is_decided_in_this_method": false, "net_moment_μB_per_formula_unit": 0.27, "dimensions_of_bonding": 3, "is_polar": false, "nearest_neighbours_Å": {"Ti–Mn": 2.48, "Nb–Mn": 2.53}, "neighbours": {"Ti1": "8 Mn (2 at 2.54, 2 at 2.60 and 4 at 2.67 Å), 4 Ti (2 at 2.98 and 2 at 3.03 Å) and 2 Nb at 3.01 Å", "Ti2": "2 Mn at 2.48 Å, 6 Ti (4 at 2.72 and 2 at 3.03 Å) and 4 Nb (2 at 2.98 and 2 at 2.99 Å)", "Nb": "6 Mn (2 at 2.53 and 4 at 2.67 Å), 6 Ti (2 at 2.98, 2 at 2.99 and 2 at 3.01 Å) and 2 Nb at 3.03 Å", "Mn1": "2 Nb at 2.53 Å, 6 Ti (2 at 2.54 and 4 at 2.67 Å) and 6 Mn (2 at 3.02 and 4 at 3.03 Å)", "Mn2": "4 Ti (2 at 2.48 and 2 at 2.60 Å), 4 Nb at 2.67 Å and 4 Mn at 3.03 Å"}, "lowest_mixture_of_other_formulas": [{"formula": "TiMn", "space_group": "Pm-3m", "share_of_atoms": 0.8, "formation_energy_eV_per_atom": -0.124, "structure_is_by_analogy": true}, {"formula": "Nb", "share_of_atoms": 0.2}], "energy_above_that_mixture_meV_per_atom": 60}, "structure": {"cell": {"a": 3.028, "b": 21.427, "c": 4.396}, "sites": [["Ti", "4c", 0, 0.047, 0.25], ["Ti", "4c", 0, 0.2373, 0.25], ["Nb", "4c", 0, 0.8573, 0.25], ["Mn", "4c", 0, 0.4518, 0.25], ["Mn", "4c", 0, 0.6456, 0.25]], "relaxed_in": "r²SCAN", "before_relaxation": {"source": "a calculated one from the Alexandria database", "space_group": "Cmcm", "cell": {"a": 3.043, "b": 21.498, "c": 4.4}, "sites": [["Ti", "4c", 0, 0.0469, 0.25], ["Ti", "4c", 0, 0.2383, 0.25], ["Nb", "4c", 0, 0.8572, 0.25], ["Mn", "4c", 0, 0.4518, 0.25], ["Mn", "4c", 0, 0.6465, 0.25]]}}, "notes_on_the_results": {"notes": ["The magnetic order is undecided, since the lowest states are too close to rank with confidence."]}, "run_times": {"relaxation_and_ground_state": ["The learned potential PET-OMat, first guess at the structure, which DFT may not use (10 atoms): 10 s on 4 vCPUs (AMD EPYC).", "r²SCAN single point, 10 runs (10 atoms): from 16 s (336 k-points, light settings) to 83 s (336 k-points, spin-polarised, light settings) on 4 vCPUs (AMD EPYC), summing to 6.2 min.", "r²SCAN single point, 26 runs (spin-polarised): from 12 s (10 atoms, 336 k-points, light settings) to 76 s (20 atoms, 160 k-points, light settings) on 16 vCPUs (AMD EPYC), summing to 15 min.", "r²SCAN relaxation, 7 runs: from 14 s (10 atoms, 384 k-points, 6 steps) to 76 s (20 atoms, 360 k-points, spin-polarised, 4 steps) on 16 vCPUs (AMD EPYC), summing to 5.3 min.", "r²SCAN single point, 2 runs (10 atoms, 336 k-points, spin-polarised, light settings): 4.4 to 4.6 min each on 4 vCPUs (AMD EPYC).", "r²SCAN single point, 12 runs (spin-polarised, light settings): from 27 s (10 atoms, 336 k-points) to 4.8 min (20 atoms, 168 k-points) on 16 vCPUs (AMD EPYC), summing to 35 min.", "r²SCAN single point with band energies (10 atoms, 720 k-points, bands at 346 k-points, spin-polarised): 27 s on 16 vCPUs (AMD EPYC).", "Together these used 16 vCPU-hours."]}}